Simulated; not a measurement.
{"formula": "Mg4PtZn2", "space_group": "R-3m", "property": "Bader charges", "method": {"name": "r²SCAN, with Bader's analysis of the density", "program": "our DFT code", "known_error": "In our tests on over 100 crystals, our DFT code's and VASP's mean charges of an element differed by 0.01 e in the median, and by about 0.3 e at most, in perchlorates, where our DFT code's match a calculation with all the electrons."}, "notes": ["Sites are numbered by element in the order of the structure's list, and are given only where an element's atoms differ by 0.05 e or more.", "A Bader charge is not an oxidation state: in a salt it's usually smaller, and in an alloy it also counts how the atoms share the space.", "Our own script averages the atoms' charges, and gives any maximum of the density on a bond between two like atoms of a non-metal or metalloid to those atoms.", "Electrons between the atoms, as in an electride, count as an atom's unless the density has a maximum there.", "The values leave out spin–orbit coupling."], "structure": {"cell": {"a": 4.52, "c": 21.659}, "sites": [["Mg", "6c", 0, 0, 0.1265], ["Mg", "6c", 0, 0, 0.3759], ["Pt", "3a", 0, 0, 0], ["Zn", "6c", 0, 0, 0.2531]], "relaxed_in": "r²SCAN", "starting_structure": "a calculated one from the Alexandria database"}, "values": {"mean_charges_e": {"Mg": 1.52, "Pt": -2.75, "Zn": -1.66}, "charges_of_unlike_sites_e": {"Mg1": 1.47, "Mg2": 1.56}, "mean_basin_volumes_Å3": {"Mg": 7.0, "Pt": 34.5, "Zn": 32.7}}, "ground_state": {"method": "r²SCAN", "program": "our DFT code", "energy_above_hull_meV_per_atom": 109, "magnetic_order": "none"}, "run_times": {"this_property": ["Our DFT code, r²SCAN single point with Bader charges (7 atoms, 864 k-points): 16 s on 4 vCPUs (Intel Xeon)."]}}